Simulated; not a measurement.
{"formula": "Zn4SeS3", "space_group": "R3m", "property": "point defect", "of": {"defect": "F on Se's site"}, "method": {"name": "r²SCAN supercell at one k-point, searched from several starting structures in PBEsol, corrected for its size, and set against HSE06's band edges", "program": "VASP 6.6.1, with our DFT code for the band edges and the permittivity, and pydefect 0.10.1 for the correction", "known_error": "Twenty donors' levels were 0.15 eV from measured ones on average, but the seven deeper than 0.1 eV were 0.4 off and the worst 1.4; formation energies were 0.5 eV off for Schottky and Frenkel pairs, nearly all in halides, and a like calculation of neutral oxygen vacancies was 0.8 eV off."}, "notes": ["The remaining notes are on the crystal's structure and ground state.", "The gap in r²SCAN is typically 20 to 30% too narrow, by our tests."], "caution": "Some of these results are doubtful; see the notes after them.", "values": {"host_band_gap_eV": 2.72, "stable_charges": [1, -1], "further_charges_may_be_stable": true, "transition_levels": [{"charges": "+1/-1", "above_valence_band_eV": 2.01, "below_conduction_band_eV": 0.71}], "formation_energy_with_fermi_level_at_valence_band_top_eV": {"+1": -0.54, "-1": 3.47, "-2": 7.03}, "formation_energy_with_fermi_level_in_mid_gap_eV": 0.82, "growth_for_these_energies": {"favours_the_defect": "most", "chemical_potentials_from_elements_at_0_K_eV": {"F": -3.89, "Se": -1.7}, "in_equilibrium_with": ["the phases into which the crystal would decompose, in its place", "elemental Zn", "solid ZnS from the Materials Project", "solid ZnF₂ from the Materials Project"]}}, "structure": {"cell": {"a": 3.859, "c": 37.837}, "sites": [["Zn", "3a", 0, 0, 0], ["Zn", "3a", 0, 0, 0.2445], ["Zn", "3a", 0, 0, 0.4963], ["Zn", "3a", 0, 0, 0.748], ["Se", "3a", 0, 0, 0.3092], ["S", "3a", 0, 0, 0.0615], ["S", "3a", 0, 0, 0.558], ["S", "3a", 0, 0, 0.8097]], "relaxed_in": "r²SCAN", "starting_structure": "a calculated one from the Alexandria database"}, "ground_state": {"method": "r²SCAN", "program": "our DFT code", "energy_above_hull_meV_per_atom": 10, "magnetic_order": "none"}, "notes_on_the_results": {"notes": ["Charges from +1 to −3 were calculated, in a supercell of 56 atoms whose images lie 10.2 Å apart. There, at one mean-value k-point, away from Γ, VASP relaxed 19 defect structures with PBEsol, and then, with r²SCAN, the best at each charge that the defect held. A relaxation stops, often at its first step in the second functional, once it is predicted to gain under 4 meV more in the first or 8 meV in the second, and that gain is counted. One that runs out of steps may have up to 50 meV left. The size correction (after Kumagai and Oba) uses a static permittivity of 8.8.", "Aligned by the mean electrostatic potential, HSE06's valence-band top lies 0.37 eV below r²SCAN's, and its conduction-band bottom 0.20 eV above r²SCAN's, whose gap is 2.14 eV with the supercell's settings. Unless it is said below, a deep level stays put while those edges move, so its depth changes by that edge's shift.", "The level (+1/−1) is where those two charges cross, but the charge 0 may be stable between them, since the search for a trapped electron found only one that has at most a quarter of its orbital on any one atom, and whose depth this method can't give. Such a carrier can still be a small polaron that one atom shares with its neighbours. By r²SCAN or r²SCAN+rVV10, with the self-interaction taken out, most that we examined had over two thirds of their orbital on seven atoms. The charge of −1 may not be stable at all, since the state at a charge of 0 may lie lower.", "At a charge of +1, it has 3 Zn at 2.15 Å, where Se had 4 Zn at 2.41 to 2.45 Å (of which 1 Zn is now 3.56 Å away), and lies 0.6 Å off the site. At a charge of −1, it has 2 Zn at 1.93 to 2.02 Å, where Se had 4 Zn at 2.41 to 2.45 Å (of which 2 Zn are now 2.78 Å away), and lies 1.2 Å off the site, and 2 Zn atoms have moved 0.7 Å towards the defect's site.", "These energies put the crystal 10 meV per atom above its competing phases of other formulas, which is within the functional's error, so it is taken as level with them, which narrows the chemical potentials' range or fixes them.", "These further numbers aren't settled. A state at a charge of 0 isn't counted, since a carrier might trap itself more deeply. If it is counted, then by r²SCAN's own states, at +1, 0, −1, −2 and −3, the metastable (+1/0) lies 0.31 eV below the conduction-band bottom. At a charge of 0 the search for a trapped electron found one that is bound by 0.44 eV, but only 21% of it lies on its leading atom. The distortion that traps the electron costs 1.50 eV, so that its light would peak at 0.78 eV.", "With the Fermi level at the valence-band top, the formation energy is 9.99 eV at a charge of −3. By these runs that charge is never stable, and in a larger cell the defect may not keep it.", "F₂ is taken as no richer than at 1000 K and 1 bar, and all else is at 0 K. With the Fermi level less than 0.54 eV above the valence-band top its energy is below zero, so it would form until it had pushed the Fermi level back.", "Only the nearest neighbours are listed, so longer bonds may be left out. HSE06 often makes so wide a gap too narrow, by a few tenths of an eV or, in the widest, by over 2 eV, so levels may lie further from one edge or both than is given, and one just inside the true gap may be missed. The edges' error also passes into the formation energies of charged states, and of those with a shallow or localised carrier."]}, "run_times": {"this_property": ["Our DFT code, r²SCAN single point (8 atoms, 100 k-points): 6 s on 4 vCPUs (AMD EPYC).", "Our DFT code, HSE06 single point (8 atoms, 100 k-points): 10 min on 16 vCPUs (AMD EPYC).", "Our DFT code, r²SCAN single point with band energies (8 atoms, 128 k-points, bands at 4 k-points): 7 s on 4 vCPUs (Intel Xeon 6975P-C).", "Our DFT code, r²SCAN DFPT Γ-point phonons, permittivity and Born charges with their ground state (8 atoms, 98 k-points, 392-point k-mesh for the density and further k-points of its own for the field's response): 34 s on 16 vCPUs (AMD EPYC).", "pydefect, finite-size charge corrections, 23 runs: 2 to 5 s each on 4 vCPUs, summing to 65 s.", "Its runs, timed or not, include those on the perfect crystal, and any on an element, but not those behind its hull of competing phases."]}}